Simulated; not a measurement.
{"material": "AuCu on AlSb(110)", "family": "metallic compounds on III–V and II–VI semiconductors", "design": {"semiconductor": "AlSb", "face": "(110)", "contact": "AuCu"}, "name": "AuCu on AlSb(110)", "semiconductor": "AlSb", "semiconductor_face": "(110)", "contact": "AuCu", "contact_structure": "relaxed from COD 9004223", "contact_space_group": "P4/mmm", "spin": "none, so any magnetic order is left out", "terminating_element": null, "segregated_element": null, "method": "Periodic cells of alternating semiconductor and contact, each with two interfaces and its own orientation of the contact, which takes the strain. The learned potential PET-MAD chose each cell's endings and arrangement. Our DFT code then relaxed all but the semiconductor's middle in r²SCAN (PAW, 480 eV). A barrier joins r²SCAN's Fermi level to the bulk's HSE06 band edges through the electrostatic potential in that middle, with spin–orbit coupling in the valence edge. It and the interface energy are means of the cell's two interfaces. The interface energy is against the bulk semiconductor and the strained contact, whose strain energy is the learned potential's, at the chemical potentials given, and against the pure element for any added atoms. A relaxation has settled once its forces are under 0.12 eV/Å and the next step promises under 0.03 eV, or once they are under 0.35 eV/Å and two steps have gained under 0.03 eV.", "check_against_measurements": {"summary": "This method failed its comparison with measurements on such contacts. Against 47 published barriers of cleanly laid contacts on III–V crystals, nearly all pure metals and two on an antimony-covered face, it was 0.30 eV off (root mean square), and 0.19 eV too low on average. The difference between two contacts on one crystal was 0.22 eV off, which is worse than the 0.17 eV of predicting none, though the difference between two semiconductors under one metal did beat that. These compounds, the ordered alloys and interface energies are unchecked. So these values are this method's, and aren't known to be a real contact's.", "properties": {}}, "notes": ["every interface is clean and at 0 K; the search lets the outer 3 to 4 Å of each crystal mix, which for a reactive metal can take up most or all of the contact, as that may be only 11 Å thick", "the search is short and can miss the lowest arrangement, and the barriers have no image lowering or band bending", "the k-mesh is shifted to leave out the zone's centre, so states at a band's very edge aren't sampled; a negative barrier means that the Fermi level lies in the band, and its size is rough", "VASP supplied the band edges' small steps from the k-mesh to the true extrema, and the spin–orbit shift"], "caution": "Some of these results are doubtful; see the notes after them.", "electron_barrier_eV": 0.96, "hole_barrier_eV": 0.61, "hse06_band_gap_eV": 1.57, "interface_energy_J_per_m2": 0.49, "values_are": "means over the cells", "cells_without_a_result": 0, "barrier_standard_error_eV": 0.07, "barrier_standard_error_is": "from the 0.14 eV by which such a contact's cells usually scatter", "chemical_potentials_against_the_elements_eV": {"Al": -0.27, "Sb": -0.27, "Au": -0.06, "Cu": -0.06}, "cells": [{"contact_face": "(001)", "contact_strains_percent": [1.6, -4.2], "area_angstrom2": 81.0, "formula": "Al37Au51Cu40Sb33", "electron_barrier_eV": 1.02, "hole_barrier_eV": 0.55, "interface_energy_J_per_m2": 0.46, "rough_electron_barriers_at_the_semiconductors_upper_and_lower_faces_from_the_field_in_its_middle_eV": [1.18, 0.87], "k_mesh": [4, 2, 1], "largest_force_eV_per_angstrom": 0.059, "relaxation_settled": true, "thickest_mixed_layer_angstrom": 5.1, "contact_atoms": 91, "contact_atoms_over_3.6_angstrom_from_the_semiconductors": 45, "structure_from_the_learned_potential": {"lattice_angstrom": [[0.0, 6.18, 0.0], [-13.11, 0.0, 0.0], [4.045, 2.055, 41.46]], "species": ["Cu", "Cu", "Cu", "Cu", "Cu", "Cu", "Cu", "Cu", "Cu", "Cu", "Au", "Al", "Au", "Au", "Au", "Au", "Au", "Au", "Au", "Au", "Al", "Al", "Au", "Sb", "Sb", "Sb", "Sb", "Al", "Sb", "Al", "Al", "Sb", "Al", "Sb", "Sb", "Sb", "Al", "Al", "Al", "Al", "Al", "Sb", "Sb", "Sb", "Al", "Al", "Al", "Sb", "Sb", "Sb", "Al", "Al", "Al", "Sb", "Sb", "Sb", "Al", "Al", "Al", "Sb", "Sb", "Sb", "Al", "Al", "Al", "Sb", "Sb", "Sb", "Al", "Al", "Al", "Sb", "Sb", "Sb", "Al", "Al", "Sb", "Al", "Sb", "Sb", "Au", "Sb", "Sb", "Sb", "Al", "Au", "Au", "Al", "Au", "Au", "Al", "Cu", "Au", "Au", "Al", "Cu", "Al", "Au", "Au", "Cu", "Au", "Au", "Al", "Cu", "Cu", "Cu", "Cu", "Cu", "Cu", "Cu", "Al", "Au", "Au", "Au", "Au", "Au", "Au", "Au", "Au", "Au", "Au", "Cu", "Cu", "Cu", "Cu", "Cu", "Cu", "Cu", "Cu", "Cu", "Cu", "Au", "Au", "Au", "Au", "Au", "Au", "Au", "Au", "Au", "Au", "Cu", "Cu", "Cu", "Cu", "Cu", "Cu", "Cu", "Cu", "Cu", "Cu", "Au", "Au", "Au", "Au", "Au", "Au", "Au", "Au", "Au", "Au"], "cartesian_positions_angstrom": [[-11.616, 3.047, -15.881], [-8.982, 4.192, -15.894], [-5.145, 2.973, -15.873], [-6.445, 5.433, -15.881], [-2.471, 4.25, -15.832], [-3.821, 0.474, -15.831], [-7.731, 1.724, -15.863], [-1.201, 1.745, -15.798], [-10.168, 0.478, -15.823], [-13.049, 5.364, -15.784], [-12.222, 1.153, -14.295], [-7.007, 3.549, -14.102], [-3.196, 2.428, -14.117], [-10.99, 4.806, -14.047], [-4.627, 4.829, -14.026], [-5.896, 1.171, -14.041], [-8.283, 5.796, -13.998], [-9.434, 2.463, -14.004], [-1.959, 5.965, -13.935], [-0.478, 3.59, -13.844], [-12.901, 5.659, -12.348], [-4.08, 0.479, -12.24], [-5.239, 2.89, -11.944], [-1.531, 1.798, -11.923], [-10.841, 1.528, -11.807], [-8.253, 0.46, -11.423], [-4.329, 4.83, -10.156], [-6.821, 2.57, -10.113], [-13.08, 4.761, -9.8], [-2.17, 3.28, -9.757], [-10.989, 3.178, -9.717], [-8.671, 4.472, -9.647], [-4.392, 6.101, -7.719], [-2.241, 1.571, -7.684], [-6.508, 1.527, -7.667], [-10.877, 1.535, -7.622], [-0.004, 0.088, -7.606], [-8.678, 6.168, -7.59], [-10.925, 3.09, -5.463], [-6.555, 3.09, -5.463], [-2.185, 3.09, -5.463], [-13.11, 4.635, -5.463], [-8.74, 4.635, -5.463], [-4.37, 4.635, -5.463], [-8.74, 0.0, -3.278], [-4.37, 0.0, -3.278], [-13.11, 0.0, -3.278], [-10.925, 1.545, -3.278], [-6.555, 1.545, -3.278], [-2.185, 1.545, -3.278], [-6.555, 3.09, -1.092], [-2.185, 3.09, -1.092], [-10.925, 3.09, -1.092], [-8.74, 4.635, -1.092], [-4.37, 4.635, -1.092], [0.0, 4.635, -1.092], [-4.37, 0.0, 1.092], [-13.11, 0.0, 1.092], [-8.74, 0.0, 1.092], [-6.555, 1.545, 1.092], [-2.185, 1.545, 1.092], [-10.925, 1.545, 1.092], [-2.185, 3.09, 3.278], [-10.925, 3.09, 3.278], [-6.555, 3.09, 3.278], [-4.37, 4.635, 3.278], [0.0, 4.635, 3.278], [-8.74, 4.635, 3.278], [-13.11, 0.0, 5.463], [-8.74, 0.0, 5.463], [-4.37, 0.0, 5.463], [-2.185, 1.545, 5.463], [-10.925, 1.545, 5.463], [-6.555, 1.545, 5.463], [-10.924, 3.232, 7.469], [-6.463, 3.135, 7.579], [-8.679, 4.613, 7.6], [-2.143, 3.159, 7.603], [-4.32, 4.687, 7.759], [-13.091, 4.769, 7.747], [-9.523, 5.793, 9.808], [-11.136, 1.881, 9.764], [-2.027, 1.785, 9.953], [-6.455, 2.108, 10.066], [-0.001, 6.051, 10.238], [-4.874, 4.508, 10.56], [-2.059, 4.504, 10.875], [-4.28, 0.713, 10.919], [-7.579, 4.535, 11.416], [-8.784, 1.756, 11.44], [-10.248, 3.955, 11.418], [-11.177, 0.265, 11.84], [-12.671, 4.372, 12.486], [-0.717, 0.85, 12.727], [-5.496, 4.348, 13.031], [-3.185, 5.636, 13.022], [-1.93, 3.172, 13.004], [-6.855, 0.586, 13.129], [-4.265, 1.958, 13.144], [-8.095, 3.121, 13.542], [-10.759, 2.369, 13.504], [-9.812, 5.145, 13.697], [-11.937, 0.186, 14.496], [-1.233, 5.023, 14.63], [-13.127, 2.659, 14.586], [-4.91, 6.149, 14.81], [-3.639, 3.902, 14.789], [-2.354, 1.262, 14.768], [-6.167, 2.59, 14.856], [-8.842, 1.16, 14.804], [-7.488, 5.046, 14.965], [-12.209, 4.425, 16.403], [-10.927, 1.938, 16.428], [-9.632, 5.591, 16.603], [-1.701, 3.185, 16.606], [-0.4, 0.714, 16.547], [-5.604, 4.401, 16.723], [-4.283, 1.943, 16.623], [-2.989, 5.661, 16.666], [-8.314, 3.115, 16.53], [-6.915, 0.707, 16.69], [-12.798, 2.584, 18.34], [-11.553, 0.085, 18.348], [-10.292, 3.732, 18.338], [-2.323, 1.341, 18.427], [-0.999, 5.037, 18.389], [-6.303, 2.552, 18.444], [-4.953, 0.108, 18.45], [-3.626, 3.781, 18.448], [-9.0, 1.306, 18.367], [-7.672, 4.98, 18.393], [-12.176, 4.412, 20.188], [-10.89, 1.925, 20.207], [-9.593, 5.625, 20.192], [-1.668, 3.19, 20.208], [-0.364, 0.718, 20.185], [-5.654, 4.408, 20.198], [-4.325, 1.94, 20.238], [-2.992, 5.657, 20.214], [-8.297, 3.147, 20.186], [-6.987, 0.678, 20.192], [-12.822, 2.567, 22.016], [-11.537, 0.071, 22.022], [-10.219, 3.78, 22.021], [-2.33, 1.325, 21.985], [-1.006, 5.042, 21.999], [-6.344, 2.558, 21.987], [-5.004, 0.066, 21.986], [-3.67, 3.807, 21.983], [-8.928, 1.314, 22.023], [-7.639, 4.995, 22.011], [-12.187, 4.41, 23.852], [-10.879, 1.94, 23.821], [-9.574, 5.631, 23.822], [-1.702, 3.173, 23.778], [-0.392, 0.705, 23.807], [-5.651, 4.4, 23.788], [-4.324, 1.934, 23.739], [-3.01, 5.639, 23.769], [-8.26, 3.151, 23.891], [-6.949, 0.714, 23.79]]}, "structure_relaxed_in_r2scan": {"lattice_angstrom": [[0.0, 6.18, 0.0], [-13.11, 0.0, 0.0], [4.04, 2.042, 41.436]], "species": ["Cu", "Cu", "Cu", "Cu", "Cu", "Cu", "Cu", "Cu", "Cu", "Cu", "Au", "Al", "Au", "Au", "Au", "Au", "Au", "Au", "Au", "Au", "Al", "Al", "Au", "Sb", "Sb", "Sb", "Sb", "Al", "Sb", "Al", "Al", "Sb", "Al", "Sb", "Sb", "Sb", "Al", "Al", "Al", "Al", "Al", "Sb", "Sb", "Sb", "Al", "Al", "Al", "Sb", "Sb", "Sb", "Al", "Al", "Al", "Sb", "Sb", "Sb", "Al", "Al", "Al", "Sb", "Sb", "Sb", "Al", "Al", "Al", "Sb", "Sb", "Sb", "Al", "Al", "Al", "Sb", "Sb", "Sb", "Al", "Al", "Sb", "Al", "Sb", "Sb", "Au", "Sb", "Sb", "Sb", "Al", "Au", "Au", "Al", "Au", "Au", "Al", "Cu", "Au", "Au", "Al", "Cu", "Al", "Au", "Au", "Cu", "Au", "Au", "Al", "Cu", "Cu", "Cu", "Cu", "Cu", "Cu", "Cu", "Al", "Au", "Au", "Au", "Au", "Au", "Au", "Au", "Au", "Au", "Au", "Cu", "Cu", "Cu", "Cu", "Cu", "Cu", "Cu", "Cu", "Cu", "Cu", "Au", "Au", "Au", "Au", "Au", "Au", "Au", "Au", "Au", "Au", "Cu", "Cu", "Cu", "Cu", "Cu", "Cu", "Cu", "Cu", "Cu", "Cu", "Au", "Au", "Au", "Au", "Au", "Au", "Au", "Au", "Au", "Au"], "cartesian_positions_angstrom": [[-11.605, 3.071, -15.891], [-8.982, 4.216, -15.892], [-5.147, 2.975, -15.856], [-6.465, 5.446, -15.881], [-2.461, 4.26, -15.819], [-3.81, 0.49, -15.808], [-7.732, 1.719, -15.864], [-1.204, 1.767, -15.79], [-10.127, 0.476, -15.844], [-13.083, 5.35, -15.768], [-12.197, 1.154, -14.334], [-7.032, 3.545, -14.133], [-3.174, 2.453, -14.088], [-11.005, 4.823, -14.036], [-4.646, 4.824, -14.032], [-5.888, 1.163, -14.035], [-8.304, 5.822, -13.991], [-9.466, 2.47, -14.017], [-1.971, 5.982, -13.932], [-0.47, 3.586, -13.82], [-12.914, 5.696, -12.335], [-4.049, 0.496, -12.249], [-5.287, 2.893, -11.948], [-1.489, 1.785, -11.895], [-10.837, 1.507, -11.81], [-8.259, 0.416, -11.402], [-4.321, 4.867, -10.184], [-6.856, 2.499, -10.126], [-13.08, 4.758, -9.804], [-2.183, 3.293, -9.761], [-10.993, 3.168, -9.72], [-8.666, 4.441, -9.635], [-4.376, 6.103, -7.725], [-2.235, 1.58, -7.68], [-6.498, 1.527, -7.66], [-10.879, 1.53, -7.618], [-0.003, 0.088, -7.613], [-8.672, 6.168, -7.594], [-10.925, 3.09, -5.463], [-6.555, 3.09, -5.463], [-2.185, 3.09, -5.463], [-13.11, 4.635, -5.463], [-8.74, 4.635, -5.463], [-4.37, 4.635, -5.463], [-8.74, 0.0, -3.278], [-4.37, 0.0, -3.278], [-13.11, 0.0, -3.278], [-10.925, 1.545, -3.278], [-6.555, 1.545, -3.278], [-2.185, 1.545, -3.278], [-6.555, 3.09, -1.092], [-2.185, 3.09, -1.092], [-10.925, 3.09, -1.092], [-8.74, 4.635, -1.092], [-4.37, 4.635, -1.092], [0.0, 4.635, -1.092], [-4.37, 0.0, 1.092], [-13.11, 0.0, 1.092], [-8.74, 0.0, 1.092], [-6.555, 1.545, 1.092], [-2.185, 1.545, 1.092], [-10.925, 1.545, 1.092], [-2.185, 3.09, 3.278], [-10.925, 3.09, 3.278], [-6.555, 3.09, 3.278], [-4.37, 4.635, 3.278], [0.0, 4.635, 3.278], [-8.74, 4.635, 3.278], [-13.11, 0.0, 5.463], [-8.74, 0.0, 5.463], [-4.37, 0.0, 5.463], [-2.185, 1.545, 5.463], [-10.925, 1.545, 5.463], [-6.555, 1.545, 5.463], [-10.939, 3.217, 7.489], [-6.496, 3.124, 7.588], [-8.706, 4.613, 7.592], [-2.151, 3.165, 7.616], [-4.352, 4.682, 7.743], [-13.107, 4.779, 7.752], [-9.404, 5.848, 9.805], [-11.141, 1.862, 9.779], [-2.005, 1.857, 10.006], [-6.434, 2.128, 10.095], [-0.025, 6.057, 10.259], [-4.875, 4.527, 10.572], [-2.124, 4.568, 10.969], [-4.215, 0.716, 10.958], [-7.575, 4.531, 11.442], [-8.774, 1.773, 11.456], [-10.261, 3.968, 11.359], [-11.113, 0.239, 11.839], [-12.672, 4.407, 12.451], [-0.67, 0.845, 12.783], [-5.477, 4.354, 13.045], [-3.183, 5.684, 13.083], [-1.937, 3.132, 12.997], [-6.849, 0.56, 13.123], [-4.275, 1.966, 13.18], [-8.089, 3.061, 13.562], [-10.77, 2.36, 13.48], [-9.811, 5.068, 13.696], [-11.862, 0.186, 14.545], [-1.212, 5.016, 14.631], [-13.106, 2.682, 14.566], [-4.942, 6.168, 14.848], [-3.64, 3.912, 14.802], [-2.344, 1.254, 14.791], [-6.177, 2.597, 14.88], [-8.87, 1.106, 14.784], [-7.46, 5.011, 14.944], [-12.226, 4.434, 16.407], [-10.93, 1.946, 16.421], [-9.63, 5.564, 16.576], [-1.702, 3.175, 16.594], [-0.394, 0.716, 16.538], [-5.609, 4.393, 16.757], [-4.282, 1.946, 16.637], [-2.99, 5.659, 16.648], [-8.325, 3.095, 16.523], [-6.924, 0.694, 16.668], [-12.791, 2.577, 18.326], [-11.542, 0.071, 18.337], [-10.29, 3.726, 18.336], [-2.325, 1.333, 18.417], [-1.01, 5.037, 18.378], [-6.297, 2.519, 18.436], [-4.959, 0.118, 18.45], [-3.613, 3.783, 18.447], [-9.014, 1.292, 18.349], [-7.681, 4.981, 18.385], [-12.174, 4.409, 20.172], [-10.893, 1.915, 20.202], [-9.593, 5.618, 20.191], [-1.656, 3.189, 20.184], [-0.361, 0.713, 20.169], [-5.658, 4.397, 20.174], [-4.319, 1.941, 20.23], [-2.99, 5.656, 20.202], [-8.293, 3.14, 20.168], [-6.994, 0.669, 20.195], [-12.835, 2.572, 22.006], [-11.541, 0.059, 22.009], [-10.218, 3.764, 22.01], [-2.312, 1.329, 21.964], [-0.999, 5.036, 21.992], [-6.344, 2.563, 21.97], [-4.997, 0.047, 21.964], [-3.663, 3.81, 21.965], [-8.933, 1.325, 22.01], [-7.641, 4.974, 22.0], [-12.192, 4.409, 23.846], [-10.886, 1.935, 23.805], [-9.574, 5.627, 23.792], [-1.701, 3.166, 23.791], [-0.394, 0.702, 23.798], [-5.644, 4.401, 23.77], [-4.323, 1.927, 23.689], [-3.004, 5.638, 23.74], [-8.258, 3.142, 23.905], [-6.953, 0.709, 23.752]]}}, {"contact_face": "(100)", "contact_strains_percent": [0.5, -2.9], "area_angstrom2": 108.0, "formula": "Al50Au54Cu44Sb47", "electron_barrier_eV": 1.02, "hole_barrier_eV": 0.55, "interface_energy_J_per_m2": 0.52, "k_mesh": [4, 2, 1], "largest_force_eV_per_angstrom": 0.044, "relaxation_settled": true, "thickest_mixed_layer_angstrom": 2.0, "contact_atoms": 98, "contact_atoms_over_3.6_angstrom_from_the_semiconductors": 60, "structure_from_the_learned_potential": {"lattice_angstrom": [[4.37, 6.18, 0.0], [-13.11, 6.18, 0.0], [1.851, 0.748, 39.766]], "species": ["Au", "Au", "Au", "Au", "Au", "Au", "Au", "Au", "Au", "Au", "Au", "Cu", "Al", "Cu", "Cu", "Cu", "Cu", "Cu", "Cu", "Cu", "Cu", "Cu", "Cu", "Au", "Au", "Au", "Au", "Au", "Au", "Au", "Au", "Au", "Au", "Al", "Al", "Sb", "Al", "Sb", "Al", "Sb", "Sb", "Sb", "Sb", "Sb", "Al", "Al", "Sb", "Al", "Al", "Sb", "Al", "Al", "Al", "Al", "Sb", "Sb", "Sb", "Al", "Al", "Al", "Al", "Sb", "Sb", "Sb", "Sb", "Al", "Al", "Al", "Al", "Sb", "Sb", "Sb", "Sb", "Al", "Al", "Al", "Al", "Sb", "Sb", "Sb", "Sb", "Al", "Al", "Al", "Al", "Sb", "Sb", "Sb", "Sb", "Al", "Al", "Al", "Al", "Sb", "Sb", "Sb", "Sb", "Al", "Al", "Al", "Al", "Sb", "Sb", "Sb", "Sb", "Sb", "Sb", "Al", "Al", "Sb", "Al", "Al", "Sb", "Al", "Al", "Sb", "Al", "Sb", "Sb", "Sb", "Al", "Sb", "Sb", "Al", "Al", "Sb", "Al", "Al", "Al", "Au", "Au", "Au", "Au", "Au", "Au", "Au", "Au", "Au", "Au", "Au", "Cu", "Cu", "Cu", "Cu", "Cu", "Cu", "Cu", "Cu", "Cu", "Cu", "Cu", "Au", "Au", "Au", "Au", "Au", "Au", "Au", "Au", "Au", "Au", "Au", "Cu", "Cu", "Cu", "Cu", "Cu", "Cu", "Cu", "Cu", "Cu", "Cu", "Cu", "Au", "Au", "Au", "Au", "Au", "Au", "Au", "Au", "Au", "Au", "Au", "Cu", "Cu", "Cu", "Cu", "Cu", "Cu", "Cu", "Cu", "Cu", "Cu", "Cu"], "cartesian_positions_angstrom": [[-0.626, 5.699, -16.982], [2.162, 5.13, -16.979], [-11.794, 7.749, -16.939], [-5.406, 10.065, -16.883], [-3.392, 6.235, -16.905], [-8.18, 10.653, -16.897], [-4.238, 2.679, -16.882], [-1.448, 2.131, -16.9], [-6.191, 6.691, -16.848], [-8.992, 7.285, -16.86], [-6.997, 3.315, -16.828], [0.424, 3.634, -15.662], [-2.472, 4.196, -15.622], [-10.086, 9.3, -15.533], [-7.173, 8.632, -15.449], [-5.136, 4.73, -15.445], [-8.015, 5.326, -15.409], [-4.407, 8.092, -15.363], [-10.793, 5.888, -15.387], [1.185, 6.961, -15.349], [3.89, 6.379, -15.331], [-1.594, 7.617, -15.288], [-1.322, 2.42, -14.254], [-0.651, 5.334, -14.109], [-5.344, 10.108, -13.986], [1.208, 1.797, -13.998], [-8.318, 10.523, -13.949], [-3.392, 6.096, -13.906], [-9.062, 7.447, -13.888], [-3.928, 2.86, -13.842], [2.076, 4.999, -13.792], [-6.839, 3.525, -13.745], [-6.257, 6.486, -13.729], [-8.356, 5.394, -12.486], [-4.944, 4.772, -12.437], [-6.939, 8.696, -12.364], [4.265, 6.163, -12.327], [-1.992, 7.594, -12.075], [0.362, 6.096, -11.965], [-2.109, 1.76, -11.886], [-10.725, 7.25, -11.672], [-8.616, 4.606, -9.894], [-8.825, 10.975, -9.888], [-4.464, 4.553, -9.816], [-10.844, 9.227, -9.834], [-6.61, 9.506, -9.787], [0.086, 4.609, -9.779], [-2.202, 9.073, -9.758], [-2.169, 3.212, -9.695], [-6.572, 7.783, -7.721], [-8.713, 6.172, -7.68], [-4.439, 6.181, -7.664], [0.006, 0.024, -7.63], [0.049, 6.169, -7.625], [-10.894, 7.708, -7.632], [-2.171, 1.564, -7.614], [-2.194, 7.609, -7.581], [-6.555, 9.27, -5.463], [-6.555, 3.09, -5.463], [-10.925, 9.27, -5.463], [-2.185, 3.09, -5.463], [-8.74, 4.635, -5.463], [-4.37, 4.635, -5.463], [-8.74, 10.816, -5.463], [0.0, 4.635, -5.463], [-8.74, 6.18, -3.278], [-4.37, 6.18, -3.278], [0.0, 0.0, -3.278], [0.0, 6.18, -3.278], [-6.555, 7.725, -3.278], [-2.185, 7.725, -3.278], [-10.925, 7.725, -3.278], [-2.185, 1.545, -3.278], [-6.555, 9.27, -1.092], [-6.555, 3.09, -1.092], [-10.925, 9.27, -1.092], [-2.185, 3.09, -1.092], [-8.74, 4.635, -1.092], [-4.37, 4.635, -1.092], [-8.74, 10.816, -1.092], [0.0, 4.635, -1.092], [-8.74, 6.18, 1.092], [-4.37, 6.18, 1.092], [0.0, 0.0, 1.092], [0.0, 6.18, 1.092], [-6.555, 7.725, 1.092], [-2.185, 7.725, 1.092], [-10.925, 7.725, 1.092], [-2.185, 1.545, 1.092], [-6.555, 9.27, 3.278], [-6.555, 3.09, 3.278], [2.185, 3.09, 3.278], [-2.185, 3.09, 3.278], [-8.74, 4.635, 3.278], [-4.37, 4.635, 3.278], [-8.74, 10.816, 3.278], [0.0, 4.635, 3.278], [-8.74, 6.18, 5.463], [-4.37, 6.18, 5.463], [0.0, 0.0, 5.463], [0.0, 6.18, 5.463], [-6.555, 7.725, 5.463], [-2.185, 7.725, 5.463], [-10.925, 7.725, 5.463], [-2.185, 1.545, 5.463], [-8.74, 10.719, 7.55], [-8.765, 4.596, 7.597], [2.139, 3.095, 7.62], [-6.528, 3.137, 7.651], [-0.022, 4.662, 7.673], [-6.545, 9.198, 7.668], [-2.189, 3.095, 7.695], [-4.332, 4.674, 7.706], [4.295, 6.132, 9.627], [-8.79, 6.208, 9.698], [-11.025, 7.676, 9.752], [-0.061, 6.305, 9.777], [-6.538, 7.582, 9.806], [-2.181, 7.902, 9.916], [-2.167, 1.538, 9.939], [-4.246, 6.154, 9.974], [-8.882, 10.69, 11.725], [-9.022, 4.496, 11.719], [2.004, 3.039, 11.908], [-6.758, 9.072, 11.988], [-0.2, 4.921, 12.118], [-2.596, 8.905, 12.465], [-3.797, 5.477, 12.45], [-1.609, 1.608, 12.631], [-2.345, 3.767, 13.748], [-4.418, 7.517, 13.835], [0.428, 2.717, 13.879], [-1.659, 6.91, 13.879], [-5.158, 3.913, 13.88], [-10.62, 5.297, 13.928], [4.069, 5.956, 13.947], [1.154, 6.381, 13.963], [-9.876, 8.463, 14.016], [-7.793, 4.806, 14.085], [-7.144, 7.882, 14.086], [-8.102, 10.029, 15.378], [2.216, 4.348, 15.387], [-3.45, 5.52, 15.434], [-1.465, 1.628, 15.429], [-5.35, 9.443, 15.43], [-2.567, 8.833, 15.452], [-0.56, 4.917, 15.437], [-4.115, 2.133, 15.469], [-11.633, 7.152, 15.539], [-6.029, 6.03, 15.567], [-8.932, 6.594, 15.616], [3.977, 5.775, 16.881], [0.414, 2.968, 16.883], [-1.568, 6.878, 16.902], [-2.361, 3.588, 16.888], [1.211, 6.311, 16.904], [-7.912, 4.589, 16.966], [-10.723, 5.148, 16.954], [-4.333, 7.516, 16.947], [-9.882, 8.646, 16.955], [-7.114, 8.056, 16.974], [-5.138, 4.04, 16.963], [-0.569, 4.93, 18.395], [-1.387, 1.589, 18.369], [2.198, 4.373, 18.412], [-3.376, 5.524, 18.386], [-4.14, 2.11, 18.418], [-6.134, 6.072, 18.409], [-2.534, 8.832, 18.465], [-8.922, 6.613, 18.406], [-5.324, 9.41, 18.48], [-11.682, 7.183, 18.383], [-8.123, 9.994, 18.45], [1.204, 6.328, 19.867], [0.428, 2.977, 19.869], [3.993, 5.788, 19.834], [-1.581, 6.86, 19.906], [-2.364, 3.572, 19.866], [-4.349, 7.427, 19.948], [-5.135, 4.14, 19.906], [-7.123, 8.015, 19.939], [-7.91, 4.664, 19.901], [-9.901, 8.582, 19.898], [-10.699, 5.196, 19.903], [-0.574, 4.91, 21.388], [-1.37, 1.594, 21.261], [2.212, 4.377, 21.372], [-3.34, 5.466, 21.448], [-4.184, 2.166, 21.295], [-6.135, 6.048, 21.442], [-2.566, 8.887, 21.36], [-8.898, 6.593, 21.376], [-5.333, 9.414, 21.407], [-11.687, 7.166, 21.299], [-8.147, 10.004, 21.392]]}, "structure_relaxed_in_r2scan": {"lattice_angstrom": [[4.37, 6.18, 0.0], [-13.11, 6.18, 0.0], [1.847, 0.746, 39.713]], "species": ["Au", "Au", "Au", "Au", "Au", "Au", "Au", "Au", "Au", "Au", "Au", "Cu", "Al", "Cu", "Cu", "Cu", "Cu", "Cu", "Cu", "Cu", "Cu", "Cu", "Cu", "Au", "Au", "Au", "Au", "Au", "Au", "Au", "Au", "Au", "Au", "Al", "Al", "Sb", "Al", "Sb", "Al", "Sb", "Sb", "Sb", "Sb", "Sb", "Al", "Al", "Sb", "Al", "Al", "Sb", "Al", "Al", "Al", "Al", "Sb", "Sb", "Sb", "Al", "Al", "Al", "Al", "Sb", "Sb", "Sb", "Sb", "Al", "Al", "Al", "Al", "Sb", "Sb", "Sb", "Sb", "Al", "Al", "Al", "Al", "Sb", "Sb", "Sb", "Sb", "Al", "Al", "Al", "Al", "Sb", "Sb", "Sb", "Sb", "Al", "Al", "Al", "Al", "Sb", "Sb", "Sb", "Sb", "Al", "Al", "Al", "Al", "Sb", "Sb", "Sb", "Sb", "Sb", "Sb", "Al", "Al", "Sb", "Al", "Al", "Sb", "Al", "Al", "Sb", "Al", "Sb", "Sb", "Sb", "Al", "Sb", "Sb", "Al", "Al", "Sb", "Al", "Al", "Al", "Au", "Au", "Au", "Au", "Au", "Au", "Au", "Au", "Au", "Au", "Au", "Cu", "Cu", "Cu", "Cu", "Cu", "Cu", "Cu", "Cu", "Cu", "Cu", "Cu", "Au", "Au", "Au", "Au", "Au", "Au", "Au", "Au", "Au", "Au", "Au", "Cu", "Cu", "Cu", "Cu", "Cu", "Cu", "Cu", "Cu", "Cu", "Cu", "Cu", "Au", "Au", "Au", "Au", "Au", "Au", "Au", "Au", "Au", "Au", "Au", "Cu", "Cu", "Cu", "Cu", "Cu", "Cu", "Cu", "Cu", "Cu", "Cu", "Cu"], "cartesian_positions_angstrom": [[-0.607, 5.709, -16.982], [2.169, 5.153, -16.96], [-11.799, 7.714, -16.921], [-5.412, 10.049, -16.888], [-3.367, 6.264, -16.922], [-8.176, 10.675, -16.883], [-4.244, 2.656, -16.873], [-1.457, 2.101, -16.879], [-6.181, 6.69, -16.841], [-8.99, 7.288, -16.844], [-7.0, 3.29, -16.801], [0.422, 3.615, -15.706], [-2.472, 4.215, -15.662], [-10.098, 9.301, -15.549], [-7.179, 8.628, -15.442], [-5.101, 4.74, -15.46], [-7.991, 5.313, -15.422], [-4.406, 8.068, -15.349], [-10.771, 5.884, -15.358], [1.179, 6.963, -15.307], [3.878, 6.384, -15.28], [-1.557, 7.615, -15.251], [-1.322, 2.455, -14.241], [-0.623, 5.282, -14.123], [-5.306, 10.103, -14.014], [1.198, 1.826, -14.004], [-8.318, 10.518, -13.946], [-3.339, 6.088, -13.919], [-9.069, 7.446, -13.893], [-3.893, 2.904, -13.855], [2.083, 4.976, -13.744], [-6.767, 3.533, -13.71], [-6.266, 6.483, -13.737], [-8.346, 5.387, -12.491], [-4.898, 4.822, -12.432], [-6.889, 8.706, -12.394], [4.278, 6.18, -12.33], [-2.078, 7.601, -12.025], [0.26, 6.125, -11.963], [-2.154, 1.71, -11.899], [-10.741, 7.284, -11.672], [-8.645, 4.63, -9.888], [-8.829, 10.974, -9.895], [-4.481, 4.534, -9.81], [-10.858, 9.247, -9.832], [-6.615, 9.495, -9.792], [0.056, 4.609, -9.786], [-2.239, 9.085, -9.729], [-2.184, 3.184, -9.71], [-6.575, 7.781, -7.708], [-8.725, 6.182, -7.674], [-4.44, 6.171, -7.667], [-0.0, 0.021, -7.638], [0.042, 6.162, -7.631], [-10.907, 7.722, -7.634], [-2.178, 1.559, -7.61], [-2.201, 7.607, -7.563], [-6.555, 9.27, -5.463], [-6.555, 3.09, -5.463], [-10.925, 9.27, -5.463], [-2.185, 3.09, -5.463], [-8.74, 4.635, -5.463], [-4.37, 4.635, -5.463], [-8.74, 10.816, -5.463], [0.0, 4.635, -5.463], [-8.74, 6.18, -3.278], [-4.37, 6.18, -3.278], [0.0, 0.0, -3.278], [0.0, 6.18, -3.278], [-6.555, 7.725, -3.278], [-2.185, 7.725, -3.278], [-10.925, 7.725, -3.278], [-2.185, 1.545, -3.278], [-6.555, 9.27, -1.092], [-6.555, 3.09, -1.092], [-10.925, 9.27, -1.092], [-2.185, 3.09, -1.092], [-8.74, 4.635, -1.092], [-4.37, 4.635, -1.092], [-8.74, 10.816, -1.092], [0.0, 4.635, -1.092], [-8.74, 6.18, 1.092], [-4.37, 6.18, 1.092], [0.0, 0.0, 1.092], [0.0, 6.18, 1.092], [-6.555, 7.725, 1.092], [-2.185, 7.725, 1.092], [-10.925, 7.725, 1.092], [-2.185, 1.545, 1.092], [-6.555, 9.27, 3.278], [-6.555, 3.09, 3.278], [2.185, 3.09, 3.278], [-2.185, 3.09, 3.278], [-8.74, 4.635, 3.278], [-4.37, 4.635, 3.278], [-8.74, 10.816, 3.278], [0.0, 4.635, 3.278], [-8.74, 6.18, 5.463], [-4.37, 6.18, 5.463], [0.0, 0.0, 5.463], [0.0, 6.18, 5.463], [-6.555, 7.725, 5.463], [-2.185, 7.725, 5.463], [-10.925, 7.725, 5.463], [-2.185, 1.545, 5.463], [-8.741, 10.729, 7.551], [-8.766, 4.602, 7.603], [2.144, 3.089, 7.634], [-6.529, 3.135, 7.659], [-0.018, 4.661, 7.66], [-6.552, 9.203, 7.671], [-2.189, 3.097, 7.694], [-4.34, 4.678, 7.696], [4.306, 6.148, 9.631], [-8.791, 6.194, 9.728], [-11.008, 7.684, 9.773], [-0.049, 6.317, 9.763], [-6.547, 7.594, 9.806], [-2.183, 7.912, 9.937], [-2.159, 1.556, 9.94], [-4.259, 6.165, 9.963], [-8.873, 10.695, 11.72], [-9.016, 4.458, 11.742], [2.008, 3.068, 11.932], [-6.776, 9.067, 12.022], [-0.163, 4.9, 12.092], [-2.603, 8.899, 12.503], [-3.854, 5.466, 12.44], [-1.665, 1.627, 12.659], [-2.324, 3.826, 13.703], [-4.432, 7.5, 13.83], [0.423, 2.73, 13.92], [-1.679, 6.893, 13.899], [-5.142, 3.899, 13.904], [-10.599, 5.297, 13.947], [4.09, 5.98, 13.938], [1.13, 6.342, 13.973], [-9.88, 8.443, 14.013], [-7.752, 4.868, 14.085], [-7.15, 7.857, 14.107], [-8.109, 10.02, 15.349], [2.205, 4.338, 15.397], [-3.442, 5.504, 15.464], [-1.488, 1.634, 15.41], [-5.34, 9.443, 15.419], [-2.59, 8.853, 15.423], [-0.573, 4.908, 15.48], [-4.108, 2.115, 15.458], [-11.606, 7.149, 15.552], [-6.003, 6.026, 15.597], [-8.936, 6.594, 15.644], [3.976, 5.772, 16.854], [0.404, 2.94, 16.898], [-1.562, 6.914, 16.902], [-2.372, 3.557, 16.906], [1.222, 6.324, 16.906], [-7.912, 4.583, 16.974], [-10.732, 5.128, 16.95], [-4.324, 7.532, 16.943], [-9.88, 8.649, 16.966], [-7.113, 8.067, 16.973], [-5.139, 4.011, 16.967], [-0.57, 4.934, 18.36], [-1.378, 1.573, 18.383], [2.2, 4.364, 18.384], [-3.373, 5.535, 18.358], [-4.139, 2.105, 18.427], [-6.128, 6.082, 18.383], [-2.533, 8.837, 18.478], [-8.931, 6.609, 18.377], [-5.326, 9.406, 18.47], [-11.678, 7.175, 18.372], [-8.121, 9.99, 18.438], [1.199, 6.294, 19.834], [0.435, 2.995, 19.854], [3.997, 5.772, 19.806], [-1.583, 6.839, 19.882], [-2.355, 3.594, 19.84], [-4.356, 7.419, 19.94], [-5.124, 4.159, 19.887], [-7.128, 8.012, 19.933], [-7.906, 4.682, 19.88], [-9.895, 8.589, 19.89], [-10.704, 5.189, 19.883], [-0.579, 4.891, 21.397], [-1.369, 1.589, 21.207], [2.215, 4.376, 21.363], [-3.338, 5.46, 21.441], [-4.169, 2.165, 21.233], [-6.132, 6.043, 21.426], [-2.557, 8.893, 21.31], [-8.891, 6.592, 21.35], [-5.332, 9.414, 21.369], [-11.697, 7.168, 21.255], [-8.152, 10.005, 21.392]]}}, {"contact_face": "(110)", "contact_strains_percent": [-0.2, -4.9], "area_angstrom2": 108.0, "formula": "Al48Au59Cu56Sb48", "electron_barrier_eV": 0.94, "hole_barrier_eV": 0.63, "interface_energy_J_per_m2": 0.42, "k_mesh": [4, 4, 1], "largest_force_eV_per_angstrom": 0.061, "relaxation_settled": true, "thickest_mixed_layer_angstrom": 2.5, "contact_atoms": 115, "contact_atoms_over_3.6_angstrom_from_the_semiconductors": 59, "structure_from_the_learned_potential": {"lattice_angstrom": [[8.74, 6.18, 0.0], [-8.74, 6.18, 0.0], [0.76, 1.893, 40.987]], "species": ["Cu", "Cu", "Cu", "Cu", "Cu", "Au", "Au", "Cu", "Au", "Au", "Cu", "Au", "Au", "Au", "Cu", "Au", "Al", "Cu", "Cu", "Cu", "Cu", "Au", "Cu", "Cu", "Al", "Al", "Au", "Au", "Au", "Au", "Cu", "Sb", "Au", "Cu", "Au", "Al", "Au", "Au", "Au", "Sb", "Sb", "Sb", "Al", "Sb", "Sb", "Sb", "Al", "Al", "Sb", "Al", "Sb", "Al", "Al", "Al", "Sb", "Sb", "Sb", "Al", "Al", "Al", "Al", "Al", "Sb", "Sb", "Sb", "Sb", "Al", "Al", "Al", "Al", "Sb", "Sb", "Sb", "Sb", "Al", "Al", "Al", "Al", "Sb", "Sb", "Sb", "Sb", "Al", "Al", "Al", "Al", "Sb", "Sb", "Sb", "Sb", "Al", "Al", "Al", "Al", "Sb", "Sb", "Sb", "Sb", "Al", "Al", "Al", "Al", "Sb", "Sb", "Sb", "Sb", "Sb", "Al", "Al", "Al", "Sb", "Al", "Sb", "Sb", "Al", "Al", "Sb", "Sb", "Al", "Al", "Sb", "Sb", "Sb", "Sb", "Au", "Au", "Sb", "Au", "Au", "Au", "Sb", "Al", "Cu", "Au", "Au", "Au", "Au", "Cu", "Cu", "Cu", "Cu", "Al", "Al", "Al", "Cu", "Cu", "Cu", "Au", "Au", "Au", "Cu", "Au", "Cu", "Au", "Cu", "Au", "Cu", "Au", "Au", "Cu", "Cu", "Cu", "Cu", "Au", "Au", "Au", "Au", "Au", "Au", "Au", "Au", "Cu", "Cu", "Cu", "Cu", "Cu", "Cu", "Cu", "Cu", "Au", "Au", "Au", "Au", "Au", "Au", "Au", "Au", "Cu", "Cu", "Cu", "Cu", "Cu", "Cu", "Cu", "Cu", "Au", "Au", "Au", "Au", "Au", "Au", "Au", "Au", "Cu", "Cu", "Cu", "Cu", "Cu", "Cu", "Cu", "Cu"], "cartesian_positions_angstrom": [[3.145, 6.513, -16.39], [-3.396, 4.958, -16.488], [1.838, 10.65, -16.241], [0.94, 1.887, -16.418], [-1.188, 9.567, -16.311], [-5.54, 6.659, -16.399], [3.963, 8.94, -16.29], [4.015, 2.902, -16.151], [-1.145, 3.581, -16.295], [5.471, 5.078, -16.302], [6.234, 7.548, -16.143], [-2.591, 7.386, -16.175], [8.319, 5.866, -16.217], [1.763, 4.34, -16.183], [-0.317, 6.036, -16.07], [1.069, 8.208, -16.188], [3.689, 4.686, -14.418], [-2.934, 3.153, -14.386], [-2.171, 5.586, -14.306], [2.202, 2.556, -14.282], [-7.21, 6.33, -14.36], [-5.031, 4.799, -14.356], [1.674, 6.426, -14.283], [-0.693, 7.722, -14.234], [-4.341, 7.359, -14.18], [0.153, 4.367, -14.076], [4.276, 7.155, -14.061], [-2.819, 9.529, -14.048], [-0.484, 1.852, -14.041], [0.176, 10.283, -14.027], [6.73, 5.862, -14.017], [1.623, 8.448, -12.582], [2.228, 4.472, -12.347], [4.896, 5.222, -12.299], [-1.744, 3.987, -12.266], [0.043, 12.116, -12.286], [-0.008, 6.212, -12.108], [4.167, 9.303, -12.171], [-4.018, 6.024, -11.998], [-6.416, 7.523, -11.973], [-2.143, 7.944, -11.966], [6.36, 7.379, -11.806], [2.197, 9.291, -9.941], [4.339, 4.659, -9.876], [0.036, 4.641, -9.836], [0.03, 10.882, -9.864], [2.217, 3.064, -9.828], [-2.181, 9.4, -9.719], [-4.356, 4.662, -9.669], [-2.199, 3.092, -9.706], [2.177, 7.75, -7.722], [4.336, 6.183, -7.663], [0.016, 6.199, -7.629], [0.014, 12.348, -7.638], [-2.16, 7.73, -7.647], [2.161, 1.551, -7.64], [6.564, 7.667, -7.602], [-4.376, 6.268, -7.547], [-2.185, 9.27, -5.463], [2.185, 3.09, -5.463], [2.185, 9.27, -5.463], [-2.185, 3.09, -5.463], [-4.37, 4.635, -5.463], [0.0, 10.816, -5.463], [0.0, 4.635, -5.463], [4.37, 4.635, -5.463], [0.0, 0.0, -3.278], [4.37, 6.18, -3.278], [-4.37, 6.18, -3.278], [0.0, 6.18, -3.278], [-2.185, 7.725, -3.278], [-6.555, 7.725, -3.278], [2.185, 7.725, -3.278], [6.555, 7.725, -3.278], [2.185, 3.09, -1.092], [-2.185, 3.09, -1.092], [-2.185, 9.27, -1.092], [2.185, 9.27, -1.092], [0.0, 10.816, -1.092], [4.37, 4.635, -1.092], [-4.37, 4.635, -1.092], [0.0, 4.635, -1.092], [4.37, 6.18, 1.092], [0.0, 6.18, 1.092], [0.0, 0.0, 1.092], [-4.37, 6.18, 1.092], [-6.555, 7.725, 1.092], [6.555, 7.725, 1.092], [-2.185, 7.725, 1.092], [2.185, 7.725, 1.092], [-2.185, 3.09, 3.278], [2.185, 9.27, 3.278], [2.185, 3.09, 3.278], [-2.185, 9.27, 3.278], [4.37, 4.635, 3.278], [0.0, 4.635, 3.278], [0.0, 10.816, 3.278], [-4.37, 4.635, 3.278], [0.0, 6.18, 5.463], [-4.37, 6.18, 5.463], [4.37, 6.18, 5.463], [0.0, 0.0, 5.463], [6.555, 7.725, 5.463], [2.185, 7.725, 5.463], [-6.555, 7.725, 5.463], [-2.185, 7.725, 5.463], [-0.002, 10.758, 7.598], [-2.192, 3.11, 7.612], [-2.201, 9.274, 7.642], [2.199, 9.262, 7.644], [4.367, 4.631, 7.646], [2.172, 3.128, 7.624], [-4.372, 4.635, 7.654], [-0.012, 4.647, 7.677], [-0.009, 12.325, 9.723], [4.359, 6.265, 9.75], [-2.15, 1.544, 9.773], [-6.585, 7.704, 9.774], [-4.319, 6.244, 9.788], [-0.014, 6.243, 9.817], [2.165, 7.768, 9.866], [-2.158, 7.811, 9.886], [-0.02, 10.92, 12.032], [4.274, 4.664, 11.983], [-1.838, 3.004, 11.996], [0.873, 2.034, 12.166], [-4.187, 4.75, 12.08], [2.064, 9.141, 12.176], [-5.007, 7.692, 12.229], [4.406, 7.553, 12.356], [-0.187, 5.162, 12.316], [-2.528, 8.379, 12.557], [-0.363, 0.428, 13.917], [6.652, 4.416, 13.748], [2.045, 4.685, 13.693], [-6.752, 5.293, 13.908], [-1.237, 6.912, 14.095], [3.961, 9.491, 14.12], [0.248, 9.074, 14.147], [-2.336, 4.451, 14.204], [4.294, 3.233, 14.145], [-2.568, 1.852, 14.186], [2.302, 7.442, 14.209], [2.166, 1.657, 14.375], [-0.198, 3.002, 14.35], [-4.207, 6.262, 14.322], [4.473, 5.899, 14.355], [-1.68, 8.93, 16.089], [2.115, 9.454, 16.068], [6.544, 6.355, 16.016], [4.363, 7.897, 16.051], [-0.377, 5.011, 16.147], [-0.018, 10.992, 15.956], [0.457, 1.24, 16.315], [1.802, 3.461, 16.149], [-4.726, 8.077, 16.269], [0.508, 7.44, 16.207], [-3.929, 4.341, 16.325], [2.671, 5.878, 16.259], [-6.096, 5.866, 16.373], [-1.767, 2.802, 16.387], [-2.59, 6.502, 16.294], [4.944, 4.338, 16.328], [2.507, 7.799, 18.338], [-7.792, 5.542, 18.398], [6.906, 4.677, 18.256], [-3.425, 2.473, 18.455], [-4.245, 6.323, 18.415], [0.131, 3.243, 18.354], [-1.076, 7.086, 18.347], [3.258, 3.982, 18.357], [-5.574, 4.106, 18.47], [2.248, 1.602, 18.306], [-1.219, 1.007, 18.453], [-2.098, 4.703, 18.294], [-3.21, 8.698, 18.405], [1.11, 5.61, 18.406], [0.306, 9.253, 18.109], [4.704, 6.165, 18.138], [1.502, 9.851, 20.508], [0.64, 1.411, 20.46], [5.884, 6.766, 20.521], [-3.723, 4.505, 20.504], [-4.976, 8.311, 20.46], [-0.608, 5.216, 20.464], [-1.351, 9.073, 20.417], [3.01, 5.972, 20.413], [-6.003, 5.932, 20.399], [1.636, 3.782, 20.549], [-1.596, 2.845, 20.393], [-2.702, 6.88, 20.555], [5.152, 4.318, 20.304], [0.764, 7.398, 20.34], [-0.62, 11.523, 20.605], [3.751, 8.432, 20.656], [-7.542, 5.738, 22.591], [-0.141, 3.4, 22.614], [-3.136, 2.658, 22.594], [-4.507, 6.48, 22.563], [3.495, 4.166, 22.512], [-0.847, 7.26, 22.545], [6.431, 4.913, 22.643], [2.027, 8.014, 22.656], [2.099, 1.973, 22.65], [1.25, 5.569, 22.453], [-2.219, 5.066, 22.664], [-3.106, 8.664, 22.439], [4.302, 6.602, 22.732], [-0.065, 9.692, 22.764], [-1.027, 0.988, 22.485], [-5.449, 4.071, 22.527]]}, "structure_relaxed_in_r2scan": {"lattice_angstrom": [[8.74, 6.18, 0.0], [-8.74, 6.18, 0.0], [0.736, 1.969, 40.98]], "species": ["Cu", "Cu", "Cu", "Cu", "Cu", "Au", "Au", "Cu", "Au", "Au", "Cu", "Au", "Au", "Au", "Cu", "Au", "Al", "Cu", "Cu", "Cu", "Cu", "Au", "Cu", "Cu", "Al", "Al", "Au", "Au", "Au", "Au", "Cu", "Sb", "Au", "Cu", "Au", "Al", "Au", "Au", "Au", "Sb", "Sb", "Sb", "Al", "Sb", "Sb", "Sb", "Al", "Al", "Sb", "Al", "Sb", "Al", "Al", "Al", "Sb", "Sb", "Sb", "Al", "Al", "Al", "Al", "Al", "Sb", "Sb", "Sb", "Sb", "Al", "Al", "Al", "Al", "Sb", "Sb", "Sb", "Sb", "Al", "Al", "Al", "Al", "Sb", "Sb", "Sb", "Sb", "Al", "Al", "Al", "Al", "Sb", "Sb", "Sb", "Sb", "Al", "Al", "Al", "Al", "Sb", "Sb", "Sb", "Sb", "Al", "Al", "Al", "Al", "Sb", "Sb", "Sb", "Sb", "Sb", "Al", "Al", "Al", "Sb", "Al", "Sb", "Sb", "Al", "Al", "Sb", "Sb", "Al", "Al", "Sb", "Sb", "Sb", "Sb", "Au", "Au", "Sb", "Au", "Au", "Au", "Sb", "Al", "Cu", "Au", "Au", "Au", "Au", "Cu", "Cu", "Cu", "Cu", "Al", "Al", "Al", "Cu", "Cu", "Cu", "Au", "Au", "Au", "Cu", "Au", "Cu", "Au", "Cu", "Au", "Cu", "Au", "Au", "Cu", "Cu", "Cu", "Cu", "Au", "Au", "Au", "Au", "Au", "Au", "Au", "Au", "Cu", "Cu", "Cu", "Cu", "Cu", "Cu", "Cu", "Cu", "Au", "Au", "Au", "Au", "Au", "Au", "Au", "Au", "Cu", "Cu", "Cu", "Cu", "Cu", "Cu", "Cu", "Cu", "Au", "Au", "Au", "Au", "Au", "Au", "Au", "Au", "Cu", "Cu", "Cu", "Cu", "Cu", "Cu", "Cu", "Cu"], "cartesian_positions_angstrom": [[3.177, 6.498, -16.4], [-3.338, 4.937, -16.478], [1.843, 10.634, -16.21], [0.981, 1.861, -16.425], [-1.163, 9.536, -16.303], [-5.506, 6.627, -16.416], [3.967, 8.936, -16.299], [3.978, 2.898, -16.145], [-1.097, 3.533, -16.308], [5.495, 5.056, -16.311], [6.231, 7.536, -16.116], [-2.615, 7.4, -16.146], [8.317, 5.848, -16.216], [1.737, 4.354, -16.166], [-0.373, 6.027, -16.049], [1.092, 8.174, -16.198], [3.71, 4.696, -14.432], [-2.895, 3.155, -14.412], [-2.221, 5.617, -14.242], [2.182, 2.579, -14.269], [-7.189, 6.324, -14.395], [-4.992, 4.812, -14.358], [1.693, 6.443, -14.26], [-0.683, 7.716, -14.23], [-4.369, 7.382, -14.152], [0.133, 4.402, -14.06], [4.296, 7.164, -14.077], [-2.831, 9.549, -14.036], [-0.462, 1.844, -14.023], [0.184, 10.28, -14.015], [6.726, 5.87, -14.013], [1.671, 8.466, -12.568], [2.242, 4.509, -12.378], [4.867, 5.238, -12.288], [-1.712, 3.953, -12.258], [0.053, 12.114, -12.279], [0.006, 6.23, -12.066], [4.257, 9.3, -12.215], [-3.998, 6.031, -11.977], [-6.437, 7.51, -11.989], [-2.14, 7.948, -11.974], [6.371, 7.334, -11.763], [2.161, 9.294, -9.942], [4.318, 4.653, -9.872], [0.016, 4.64, -9.829], [0.001, 10.892, -9.854], [2.191, 3.057, -9.86], [-2.199, 9.386, -9.725], [-4.384, 4.642, -9.667], [-2.212, 3.107, -9.72], [2.167, 7.753, -7.719], [4.324, 6.178, -7.673], [0.003, 6.201, -7.633], [0.003, 12.361, -7.637], [-2.176, 7.733, -7.64], [2.154, 1.561, -7.643], [6.545, 7.676, -7.605], [-4.39, 6.259, -7.564], [-2.185, 9.27, -5.463], [2.185, 3.09, -5.463], [2.185, 9.27, -5.463], [-2.185, 3.09, -5.463], [-4.37, 4.635, -5.463], [0.0, 10.816, -5.463], [0.0, 4.635, -5.463], [4.37, 4.635, -5.463], [0.0, 0.0, -3.278], [4.37, 6.18, -3.278], [-4.37, 6.18, -3.278], [0.0, 6.18, -3.278], [-2.185, 7.725, -3.278], [-6.555, 7.725, -3.278], [2.185, 7.725, -3.278], [6.555, 7.725, -3.278], [2.185, 3.09, -1.092], [-2.185, 3.09, -1.092], [-2.185, 9.27, -1.092], [2.185, 9.27, -1.092], [0.0, 10.816, -1.092], [4.37, 4.635, -1.092], [-4.37, 4.635, -1.092], [0.0, 4.635, -1.092], [4.37, 6.18, 1.092], [0.0, 6.18, 1.092], [0.0, 0.0, 1.092], [-4.37, 6.18, 1.092], [-6.555, 7.725, 1.092], [6.555, 7.725, 1.092], [-2.185, 7.725, 1.092], [2.185, 7.725, 1.092], [-2.185, 3.09, 3.278], [2.185, 9.27, 3.278], [2.185, 3.09, 3.278], [-2.185, 9.27, 3.278], [4.37, 4.635, 3.278], [0.0, 4.635, 3.278], [0.0, 10.816, 3.278], [-4.37, 4.635, 3.278], [0.0, 6.18, 5.463], [-4.37, 6.18, 5.463], [4.37, 6.18, 5.463], [0.0, 0.0, 5.463], [6.555, 7.725, 5.463], [2.185, 7.725, 5.463], [-6.555, 7.725, 5.463], [-2.185, 7.725, 5.463], [0.002, 10.76, 7.597], [-2.184, 3.111, 7.619], [-2.197, 9.273, 7.655], [2.204, 9.261, 7.654], [4.372, 4.638, 7.646], [2.185, 3.12, 7.646], [-4.366, 4.638, 7.657], [-0.005, 4.644, 7.664], [-0.001, 12.319, 9.74], [4.377, 6.269, 9.77], [-2.14, 1.542, 9.764], [-6.582, 7.696, 9.796], [-4.32, 6.226, 9.82], [-0.026, 6.209, 9.826], [2.157, 7.737, 9.852], [-2.154, 7.801, 9.893], [-0.027, 10.934, 12.045], [4.253, 4.681, 12.001], [-1.848, 2.987, 11.988], [0.857, 2.018, 12.166], [-4.176, 4.755, 12.107], [2.05, 9.121, 12.159], [-4.991, 7.733, 12.216], [4.4, 7.558, 12.382], [-0.181, 5.132, 12.312], [-2.523, 8.37, 12.565], [-0.334, 0.414, 13.934], [6.641, 4.408, 13.74], [2.039, 4.628, 13.7], [-6.735, 5.269, 13.902], [-1.222, 6.898, 14.083], [3.937, 9.479, 14.116], [0.242, 9.079, 14.148], [-2.328, 4.446, 14.197], [4.294, 3.234, 14.149], [-2.553, 1.822, 14.173], [2.279, 7.406, 14.192], [2.174, 1.624, 14.374], [-0.189, 2.996, 14.342], [-4.218, 6.272, 14.309], [4.474, 5.887, 14.369], [-1.696, 8.934, 16.086], [2.113, 9.44, 16.061], [6.553, 6.332, 16.01], [4.365, 7.883, 16.058], [-0.353, 4.996, 16.136], [-0.0, 10.988, 15.942], [0.437, 1.25, 16.323], [1.824, 3.432, 16.126], [-4.689, 8.056, 16.255], [0.499, 7.442, 16.193], [-3.944, 4.337, 16.306], [2.647, 5.872, 16.259], [-6.122, 5.866, 16.379], [-1.775, 2.803, 16.383], [-2.569, 6.478, 16.273], [4.928, 4.336, 16.322], [2.52, 7.804, 18.334], [-7.823, 5.547, 18.411], [6.923, 4.675, 18.246], [-3.449, 2.479, 18.45], [-4.193, 6.311, 18.405], [0.178, 3.236, 18.352], [-1.097, 7.076, 18.332], [3.234, 3.968, 18.343], [-5.593, 4.128, 18.466], [2.288, 1.56, 18.273], [-1.242, 1.021, 18.453], [-2.065, 4.665, 18.261], [-3.225, 8.714, 18.414], [1.105, 5.626, 18.422], [0.312, 9.24, 18.078], [4.709, 6.149, 18.124], [1.467, 9.864, 20.508], [0.69, 1.404, 20.455], [5.842, 6.78, 20.52], [-3.67, 4.496, 20.495], [-5.001, 8.312, 20.448], [-0.634, 5.222, 20.46], [-1.326, 9.07, 20.391], [3.04, 5.972, 20.393], [-5.962, 5.903, 20.371], [1.623, 3.812, 20.558], [-1.554, 2.814, 20.37], [-2.717, 6.902, 20.563], [5.173, 4.3, 20.292], [0.784, 7.386, 20.324], [-0.657, 11.551, 20.619], [3.718, 8.453, 20.661], [-7.506, 5.757, 22.594], [-0.17, 3.436, 22.616], [-3.106, 2.676, 22.579], [-4.541, 6.516, 22.56], [3.537, 4.176, 22.478], [-0.816, 7.277, 22.535], [6.386, 4.952, 22.654], [1.979, 8.065, 22.668], [2.07, 2.029, 22.66], [1.29, 5.579, 22.434], [-2.245, 5.126, 22.673], [-3.069, 8.669, 22.428], [4.253, 6.65, 22.753], [-0.12, 9.742, 22.755], [-1.004, 0.99, 22.464], [-5.421, 4.076, 22.488]]}}, {"contact_face": "(100)", "contact_strains_percent": [2.7, -5.0], "area_angstrom2": 108.0, "formula": "Al54Au55Cu44Sb52", "electron_barrier_eV": 0.87, "hole_barrier_eV": 0.7, "interface_energy_J_per_m2": 0.57, "rough_electron_barriers_at_the_semiconductors_upper_and_lower_faces_from_the_field_in_its_middle_eV": [0.79, 0.95], "k_mesh": [4, 4, 1], "largest_force_eV_per_angstrom": 0.105, "relaxation_settled": true, "thickest_mixed_layer_angstrom": 2.1, "contact_atoms": 99, "contact_atoms_over_3.6_angstrom_from_the_semiconductors": 52, "structure_from_the_learned_potential": {"lattice_angstrom": [[8.74, 6.18, 0.0], [-8.74, 6.18, 0.0], [-5.551, 0.557, 41.773]], "species": ["Au", "Au", "Au", "Au", "Au", "Au", "Au", "Au", "Au", "Au", "Au", "Cu", "Cu", "Cu", "Cu", "Cu", "Cu", "Cu", "Cu", "Cu", "Cu", "Cu", "Al", "Al", "Au", "Au", "Au", "Au", "Au", "Au", "Au", "Au", "Au", "Al", "Al", "Au", "Sb", "Al", "Au", "Sb", "Sb", "Sb", "Sb", "Al", "Sb", "Sb", "Al", "Sb", "Al", "Al", "Sb", "Al", "Sb", "Al", "Al", "Al", "Sb", "Sb", "Al", "Al", "Al", "Al", "Sb", "Sb", "Sb", "Sb", "Al", "Al", "Al", "Al", "Sb", "Sb", "Sb", "Sb", "Al", "Al", "Al", "Al", "Sb", "Sb", "Sb", "Sb", "Al", "Al", "Al", "Al", "Sb", "Sb", "Sb", "Sb", "Al", "Al", "Al", "Al", "Sb", "Sb", "Sb", "Sb", "Al", "Al", "Al", "Al", "Sb", "Sb", "Sb", "Sb", "Al", "Al", "Al", "Sb", "Sb", "Al", "Sb", "Sb", "Sb", "Sb", "Al", "Sb", "Al", "Al", "Sb", "Al", "Al", "Al", "Sb", "Sb", "Al", "Sb", "Sb", "Sb", "Sb", "Sb", "Au", "Al", "Sb", "Al", "Au", "Al", "Au", "Au", "Au", "Au", "Au", "Au", "Au", "Au", "Au", "Al", "Al", "Al", "Cu", "Cu", "Cu", "Cu", "Cu", "Cu", "Cu", "Cu", "Cu", "Cu", "Cu", "Au", "Au", "Au", "Au", "Au", "Au", "Au", "Au", "Au", "Au", "Au", "Cu", "Cu", "Cu", "Cu", "Cu", "Cu", "Cu", "Cu", "Cu", "Cu", "Cu", "Au", "Au", "Au", "Au", "Au", "Au", "Au", "Au", "Au", "Au", "Au", "Cu", "Cu", "Cu", "Cu", "Cu", "Cu", "Cu", "Cu", "Cu", "Cu", "Cu"], "cartesian_positions_angstrom": [[-5.379, 4.842, -16.9], [2.542, 8.169, -16.804], [-0.872, 9.339, -16.825], [1.728, 5.375, -16.775], [5.757, 7.067, -16.746], [0.806, 2.67, -16.739], [-0.003, 12.231, -16.732], [-4.508, 7.622, -16.732], [-1.583, 6.549, -16.745], [-2.203, 3.743, -16.732], [4.985, 4.235, -16.706], [1.236, 10.192, -15.659], [-6.609, 6.892, -15.431], [0.48, 7.232, -15.383], [3.716, 6.279, -15.342], [4.52, 9.078, -15.313], [2.894, 3.39, -15.315], [-1.108, 1.746, -15.192], [-3.507, 5.614, -15.213], [-0.236, 4.637, -15.183], [-2.658, 8.502, -15.096], [6.919, 5.13, -15.067], [2.34, 8.448, -14.193], [0.453, 11.959, -14.021], [-5.747, 4.787, -13.924], [-0.278, 9.208, -13.814], [4.732, 4.358, -13.716], [5.511, 7.175, -13.711], [0.936, 2.556, -13.727], [1.94, 5.352, -13.674], [-2.291, 3.71, -13.661], [-4.79, 7.612, -13.658], [-1.526, 6.457, -13.597], [-3.762, 5.506, -12.486], [-0.155, 4.606, -12.438], [-1.361, 11.399, -12.376], [-2.599, 8.616, -12.234], [3.833, 6.164, -12.059], [3.75, 8.818, -12.06], [-1.27, 1.758, -11.864], [1.058, 7.435, -11.9], [-6.71, 7.217, -11.693], [0.041, 10.886, -9.97], [2.23, 9.279, -9.994], [-4.219, 4.696, -9.92], [4.27, 4.73, -9.791], [2.225, 2.991, -9.792], [0.063, 4.558, -9.749], [-2.197, 9.475, -9.67], [-2.108, 3.067, -9.602], [2.176, 7.827, -7.716], [0.016, 12.304, -7.68], [-2.204, 7.713, -7.672], [0.03, 6.234, -7.651], [-4.379, 6.176, -7.632], [4.281, 6.208, -7.598], [-6.553, 7.683, -7.597], [6.541, 7.612, -7.56], [-2.185, 9.27, -5.463], [2.185, 3.09, -5.463], [2.185, 9.27, -5.463], [-2.185, 3.09, -5.463], [-4.37, 4.635, -5.463], [0.0, 10.816, -5.463], [0.0, 4.635, -5.463], [4.37, 4.635, -5.463], [0.0, 0.0, -3.278], [4.37, 6.18, -3.278], [-4.37, 6.18, -3.278], [0.0, 6.18, -3.278], [-2.185, 7.725, -3.278], [-6.555, 7.725, -3.278], [2.185, 7.725, -3.278], [6.555, 7.725, -3.278], [2.185, 3.09, -1.092], [-2.185, 3.09, -1.092], [-2.185, 9.27, -1.092], [2.185, 9.27, -1.092], [0.0, 10.816, -1.092], [4.37, 4.635, -1.092], [-4.37, 4.635, -1.092], [0.0, 4.635, -1.092], [4.37, 6.18, 1.092], [0.0, 6.18, 1.092], [0.0, 0.0, 1.092], [-4.37, 6.18, 1.092], [-6.555, 7.725, 1.092], [6.555, 7.725, 1.092], [-2.185, 7.725, 1.092], [2.185, 7.725, 1.092], [-2.185, 3.09, 3.278], [2.185, 9.27, 3.278], [2.185, 3.09, 3.278], [-2.185, 9.27, 3.278], [4.37, 4.635, 3.278], [0.0, 4.635, 3.278], [0.0, 10.816, 3.278], [-4.37, 4.635, 3.278], [0.0, 6.18, 5.463], [-4.37, 6.18, 5.463], [4.37, 6.18, 5.463], [0.0, 0.0, 5.463], [6.555, 7.725, 5.463], [2.185, 7.725, 5.463], [-6.555, 7.725, 5.463], [-2.185, 7.725, 5.463], [-2.191, 3.158, 7.59], [2.2, 3.098, 7.614], [-2.198, 9.274, 7.621], [-0.014, 10.803, 7.644], [-4.399, 4.63, 7.66], [2.167, 9.248, 7.653], [0.023, 4.639, 7.676], [4.374, 4.661, 7.693], [-6.571, 7.657, 9.736], [-2.198, 1.599, 9.77], [8.687, 6.184, 9.798], [-2.161, 7.701, 9.783], [-4.344, 6.185, 9.824], [4.389, 6.222, 9.881], [2.159, 7.696, 9.872], [-0.012, 6.155, 9.876], [2.206, 3.13, 11.774], [2.124, 9.443, 11.873], [4.453, 4.593, 12.004], [-0.116, 10.892, 12.005], [-2.158, 9.157, 11.996], [-4.469, 4.796, 12.124], [0.137, 4.757, 12.212], [-2.286, 2.93, 12.346], [-5.664, 8.012, 13.941], [-2.016, 7.333, 14.036], [5.878, 7.224, 14.26], [8.295, 6.126, 14.311], [2.115, 8.718, 14.494], [4.665, 4.718, 14.707], [-5.472, 5.367, 14.692], [1.062, 5.434, 14.731], [0.317, 2.324, 14.806], [3.202, 6.518, 15.787], [0.028, 7.568, 15.897], [-4.259, 3.073, 15.942], [2.619, 3.663, 15.975], [0.765, 10.722, 15.997], [-3.056, 8.773, 16.093], [6.676, 5.271, 16.112], [-0.949, 4.718, 16.093], [-3.46, 5.944, 16.123], [-1.747, 2.241, 16.315], [-6.969, 6.958, 16.301], [-5.606, 5.056, 17.363], [2.101, 8.552, 17.337], [1.264, 5.592, 17.423], [0.526, 2.782, 17.53], [4.472, 4.638, 17.548], [5.173, 7.227, 17.533], [-0.96, 9.524, 17.612], [-5.01, 7.963, 17.574], [8.46, 6.376, 17.624], [-1.776, 6.831, 17.684], [-2.779, 4.118, 17.782], [3.149, 6.553, 18.982], [1.078, 10.433, 18.99], [0.299, 7.614, 19.002], [-1.558, 2.038, 18.982], [-6.919, 7.024, 18.99], [2.454, 3.745, 19.013], [-3.893, 6.084, 19.053], [3.966, 9.302, 19.05], [-3.043, 8.846, 19.068], [6.488, 5.382, 19.05], [-0.59, 4.8, 19.101], [8.506, 6.247, 20.482], [0.499, 2.772, 20.498], [-2.72, 4.035, 20.467], [-5.761, 5.11, 20.581], [4.439, 4.614, 20.502], [1.324, 5.683, 20.624], [-1.813, 6.835, 20.467], [-5.021, 8.006, 20.557], [5.196, 7.342, 20.456], [2.125, 8.488, 20.655], [-0.976, 9.598, 20.475], [0.936, 10.486, 22.005], [-6.984, 7.08, 21.975], [-1.569, 2.018, 21.951], [4.16, 9.35, 22.075], [-3.001, 8.783, 22.032], [2.488, 3.716, 21.99], [-0.731, 4.809, 22.017], [-3.778, 5.992, 22.042], [6.468, 5.395, 21.964], [3.339, 6.536, 22.077], [0.093, 7.648, 22.027], [8.49, 6.254, 23.41], [0.466, 2.821, 23.363], [-2.612, 3.943, 23.619], [-5.83, 5.197, 23.5], [4.452, 4.543, 23.502], [1.287, 5.692, 23.458], [-1.793, 6.746, 23.561], [-5.062, 7.943, 23.533], [5.296, 7.413, 23.605], [2.09, 8.541, 23.461], [-0.995, 9.605, 23.519]]}, "structure_relaxed_in_r2scan": {"lattice_angstrom": [[8.74, 6.18, 0.0], [-8.74, 6.18, 0.0], [-5.569, 0.531, 41.741]], "species": ["Au", "Au", "Au", "Au", "Au", "Au", "Au", "Au", "Au", "Au", "Au", "Cu", "Cu", "Cu", "Cu", "Cu", "Cu", "Cu", "Cu", "Cu", "Cu", "Cu", "Al", "Al", "Au", "Au", "Au", "Au", "Au", "Au", "Au", "Au", "Au", "Al", "Al", "Au", "Sb", "Al", "Au", "Sb", "Sb", "Sb", "Sb", "Al", "Sb", "Sb", "Al", "Sb", "Al", "Al", "Sb", "Al", "Sb", "Al", "Al", "Al", "Sb", "Sb", "Al", "Al", "Al", "Al", "Sb", "Sb", "Sb", "Sb", "Al", "Al", "Al", "Al", "Sb", "Sb", "Sb", "Sb", "Al", "Al", "Al", "Al", "Sb", "Sb", "Sb", "Sb", "Al", "Al", "Al", "Al", "Sb", "Sb", "Sb", "Sb", "Al", "Al", "Al", "Al", "Sb", "Sb", "Sb", "Sb", "Al", "Al", "Al", "Al", "Sb", "Sb", "Sb", "Sb", "Al", "Al", "Al", "Sb", "Sb", "Al", "Sb", "Sb", "Sb", "Sb", "Al", "Sb", "Al", "Al", "Sb", "Al", "Al", "Al", "Sb", "Sb", "Al", "Sb", "Sb", "Sb", "Sb", "Sb", "Au", "Al", "Sb", "Al", "Au", "Al", "Au", "Au", "Au", "Au", "Au", "Au", "Au", "Au", "Au", "Al", "Al", "Al", "Cu", "Cu", "Cu", "Cu", "Cu", "Cu", "Cu", "Cu", "Cu", "Cu", "Cu", "Au", "Au", "Au", "Au", "Au", "Au", "Au", "Au", "Au", "Au", "Au", "Cu", "Cu", "Cu", "Cu", "Cu", "Cu", "Cu", "Cu", "Cu", "Cu", "Cu", "Au", "Au", "Au", "Au", "Au", "Au", "Au", "Au", "Au", "Au", "Au", "Cu", "Cu", "Cu", "Cu", "Cu", "Cu", "Cu", "Cu", "Cu", "Cu", "Cu"], "cartesian_positions_angstrom": [[-5.318, 4.865, -16.89], [2.484, 8.198, -16.746], [-0.803, 9.378, -16.829], [1.644, 5.41, -16.745], [5.801, 7.024, -16.733], [0.757, 2.717, -16.729], [-0.029, 12.316, -16.725], [-4.457, 7.662, -16.737], [-1.525, 6.568, -16.762], [-2.201, 3.8, -16.742], [5.048, 4.237, -16.695], [1.279, 10.33, -15.638], [-6.571, 6.9, -15.491], [0.452, 7.258, -15.296], [3.685, 6.285, -15.35], [4.548, 9.003, -15.38], [2.87, 3.396, -15.358], [-1.148, 1.854, -15.167], [-3.454, 5.691, -15.216], [-0.271, 4.643, -15.092], [-2.565, 8.489, -15.112], [7.005, 5.13, -14.999], [2.35, 8.478, -14.158], [0.596, 12.067, -13.939], [-5.612, 4.747, -13.919], [-0.249, 9.307, -13.829], [4.7, 4.368, -13.765], [5.546, 7.102, -13.735], [0.958, 2.482, -13.696], [1.959, 5.273, -13.628], [-2.471, 3.795, -13.656], [-4.732, 7.669, -13.741], [-1.521, 6.48, -13.498], [-3.77, 5.654, -12.387], [-0.195, 4.561, -12.449], [-1.221, 11.476, -12.332], [-2.568, 8.76, -12.291], [3.826, 6.15, -12.069], [3.804, 8.75, -12.027], [-1.418, 1.863, -11.917], [0.927, 7.372, -11.993], [-6.508, 7.153, -11.733], [0.002, 10.838, -9.932], [2.212, 9.237, -10.065], [-4.254, 4.704, -9.892], [4.237, 4.713, -9.798], [2.209, 2.957, -9.815], [0.042, 4.512, -9.744], [-2.238, 9.436, -9.676], [-2.166, 3.071, -9.597], [2.168, 7.835, -7.73], [0.004, 12.31, -7.686], [-2.208, 7.702, -7.652], [0.034, 6.22, -7.672], [-4.384, 6.177, -7.623], [4.265, 6.204, -7.609], [-6.565, 7.678, -7.597], [6.521, 7.612, -7.552], [-2.185, 9.27, -5.463], [2.185, 3.09, -5.463], [2.185, 9.27, -5.463], [-2.185, 3.09, -5.463], [-4.37, 4.635, -5.463], [0.0, 10.816, -5.463], [0.0, 4.635, -5.463], [4.37, 4.635, -5.463], [0.0, 0.0, -3.278], [4.37, 6.18, -3.278], [-4.37, 6.18, -3.278], [0.0, 6.18, -3.278], [-2.185, 7.725, -3.278], [-6.555, 7.725, -3.278], [2.185, 7.725, -3.278], [6.555, 7.725, -3.278], [2.185, 3.09, -1.092], [-2.185, 3.09, -1.092], [-2.185, 9.27, -1.092], [2.185, 9.27, -1.092], [0.0, 10.816, -1.092], [4.37, 4.635, -1.092], [-4.37, 4.635, -1.092], [0.0, 4.635, -1.092], [4.37, 6.18, 1.092], [0.0, 6.18, 1.092], [0.0, 0.0, 1.092], [-4.37, 6.18, 1.092], [-6.555, 7.725, 1.092], [6.555, 7.725, 1.092], [-2.185, 7.725, 1.092], [2.185, 7.725, 1.092], [-2.185, 3.09, 3.278], [2.185, 9.27, 3.278], [2.185, 3.09, 3.278], [-2.185, 9.27, 3.278], [4.37, 4.635, 3.278], [0.0, 4.635, 3.278], [0.0, 10.816, 3.278], [-4.37, 4.635, 3.278], [0.0, 6.18, 5.463], [-4.37, 6.18, 5.463], [4.37, 6.18, 5.463], [0.0, 0.0, 5.463], [6.555, 7.725, 5.463], [2.185, 7.725, 5.463], [-6.555, 7.725, 5.463], [-2.185, 7.725, 5.463], [-2.194, 3.146, 7.606], [2.192, 3.104, 7.615], [-2.198, 9.267, 7.645], [-0.017, 10.805, 7.64], [-4.39, 4.642, 7.66], [2.174, 9.258, 7.66], [0.01, 4.641, 7.658], [4.371, 4.661, 7.681], [-6.576, 7.659, 9.717], [-2.194, 1.604, 9.785], [8.687, 6.178, 9.813], [-2.173, 7.715, 9.819], [-4.354, 6.185, 9.85], [4.391, 6.219, 9.884], [2.157, 7.696, 9.854], [-0.021, 6.16, 9.86], [2.206, 3.132, 11.754], [2.109, 9.412, 11.886], [4.449, 4.606, 12.01], [-0.097, 10.92, 12.038], [-2.143, 9.174, 12.059], [-4.488, 4.769, 12.13], [0.167, 4.766, 12.182], [-2.267, 2.928, 12.362], [-5.728, 8.015, 13.945], [-1.979, 7.256, 14.047], [5.881, 7.185, 14.281], [8.308, 6.153, 14.347], [2.097, 8.735, 14.512], [4.671, 4.755, 14.714], [-5.429, 5.348, 14.691], [1.052, 5.445, 14.72], [0.327, 2.336, 14.842], [3.193, 6.527, 15.794], [0.028, 7.574, 15.914], [-4.26, 3.012, 15.942], [2.621, 3.7, 15.952], [0.765, 10.709, 15.998], [-3.085, 8.744, 16.062], [6.706, 5.198, 16.101], [-0.935, 4.74, 16.13], [-3.484, 6.002, 16.166], [-1.742, 2.269, 16.318], [-6.936, 6.91, 16.282], [-5.607, 4.992, 17.353], [2.088, 8.569, 17.347], [1.272, 5.563, 17.412], [0.578, 2.76, 17.547], [4.48, 4.656, 17.524], [5.189, 7.215, 17.554], [-0.965, 9.462, 17.608], [-5.056, 8.001, 17.57], [8.464, 6.389, 17.585], [-1.77, 6.826, 17.72], [-2.794, 4.126, 17.762], [3.127, 6.561, 18.969], [1.044, 10.419, 19.004], [0.32, 7.578, 19.011], [-1.538, 2.048, 18.955], [-6.915, 6.976, 18.98], [2.466, 3.763, 19.03], [-3.93, 6.088, 19.03], [3.951, 9.301, 19.059], [-3.08, 8.85, 19.034], [6.523, 5.369, 19.018], [-0.564, 4.78, 19.115], [8.487, 6.295, 20.467], [0.507, 2.763, 20.504], [-2.723, 4.037, 20.413], [-5.774, 5.075, 20.606], [4.475, 4.616, 20.481], [1.315, 5.691, 20.668], [-1.84, 6.83, 20.421], [-5.013, 7.99, 20.548], [5.221, 7.315, 20.408], [2.117, 8.475, 20.691], [-1.02, 9.576, 20.432], [0.849, 10.495, 21.976], [-6.973, 7.078, 21.947], [-1.599, 2.045, 21.938], [4.207, 9.302, 22.06], [-2.994, 8.758, 22.031], [2.528, 3.714, 21.97], [-0.79, 4.83, 22.028], [-3.752, 5.952, 22.027], [6.489, 5.386, 21.942], [3.393, 6.52, 22.062], [0.022, 7.657, 22.017], [8.487, 6.309, 23.372], [0.49, 2.835, 23.314], [-2.636, 3.958, 23.666], [-5.851, 5.149, 23.404], [4.49, 4.538, 23.499], [1.3, 5.679, 23.395], [-1.836, 6.741, 23.61], [-5.054, 7.932, 23.491], [5.313, 7.391, 23.616], [2.059, 8.556, 23.385], [-1.025, 9.568, 23.559]]}}], "notes_on_the_results": {"notes": ["the chemical potentials given are in the middle of the range that the two crystals allow; the search could add or remove atoms at those, as if from a reservoir, and the interface energy includes what that gained; had the two crystals been their only source, with pure elements left over, the same cells would give about 0.6 J/m², or less if those elements reacted in turn", "in all of its cells the two crystals have mixed, so the interface isn't abrupt: the barrier there is that of the mixed layer found, and not of the contact's own crystal and face, and the interface energy includes the heat of that reaction, as far as this thin cell and short search let it go"]}, "run_times": ["structure search with the learned potential PET-MAD, 5 runs (161 to 222 atoms): 663 to 1,076 s each on 16 vCPUs (AMD EPYC, Intel Xeon).", "r²SCAN relaxation in our DFT code (161 atoms): 395 s on 16 vCPUs (Intel Xeon).", "r²SCAN single point in our DFT code (161 atoms): 823 s on 16 vCPUs (AMD EPYC).", "r²SCAN relaxation in our DFT code, 3 runs (195 to 211 atoms): 160 to 529 s each on 60 vCPUs (AMD EPYC).", "r²SCAN single point in our DFT code, 3 runs (195 to 211 atoms): 205 to 375 s each on 60 vCPUs (AMD EPYC)."]}